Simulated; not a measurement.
{"formula": "Ca5Pt4Au", "space_group": "P4/mmm", "property": "plasma frequency and Fermi velocity", "method": {"name": "r²SCAN", "program": "The DFT code and BoltzTraP2 26.3.1", "known_error": "In our tests on 28 metals, its plasma frequencies missed the measured ones by 13% in the median and were mostly too high, most of all in the magnets Fe and FeSn, at 1.7 and 2.6 times the measured."}, "notes": ["BoltzTraP2 interpolated the bands from 264 irreducible k-points. The sums over the Fermi surface are at 300 K, without spin–orbit coupling. The plasma frequency is Drude's, unscreened. All electrons are taken to have one mean free path λ, which isn't calculated. Correlations that make electrons heavier are left out."], "structure": {"cell": {"a": 3.497, "c": 17.476}, "sites": [["Ca", "1a", 0, 0, 0], ["Ca", "2g", 0, 0, 0.1946], ["Ca", "2g", 0, 0, 0.3897], ["Pt", "2h", 0.5, 0.5, 0.0979], ["Pt", "2h", 0.5, 0.5, 0.2944], ["Au", "1d", 0.5, 0.5, 0.5]], "relaxed_in": "r²SCAN", "starting_structure": "a calculated one from the Alexandria database"}, "values": {"plasma_frequency_eV": 4.55, "rms_fermi_velocity_1e5_m_per_s": 9.53, "resistivity_times_mean_free_path_1e-16_ohm_m2": 23.9, "lowest_plasma_frequency_eV": 4.11, "highest_plasma_frequency_eV": 4.75, "resistivity_times_mean_free_path_along_best_axis_1e-16_ohm_m2": 22.0, "resistivity_times_mean_free_path_along_worst_axis_1e-16_ohm_m2": 29.1}, "ground_state": {"method": "r²SCAN", "program": "dft", "energy_above_hull_meV_per_atom": 34, "magnetic_order": "none"}, "notes_on_the_results": {"notes": ["The plasma frequency is 4.75 eV in the ab plane and 4.11 along c, with a root mean square of 4.55. On their own k-mesh, these sums have 0.19 states per eV and atom at the Fermi level.", "The resistivity times λ is 22.0 × 10⁻¹⁶ Ω m² in the ab plane and 29.1 along c, with a harmonic mean of 23.9."]}, "run_times": {"this_property": ["r²SCAN single point with band energies (10 atoms, 256 k-points, bands at 56 k-points): 26 s on 4 vCPUs (AMD EPYC).", "r²SCAN single point with band energies, 4 runs (10 atoms, 256 k-points): from 12 s (bands at 264 k-points) to 17 s (bands at 320 k-points) on 16 vCPUs (AMD EPYC), summing to 57 s.", "BoltzTraP2, band interpolation and Boltzmann transport, 3 runs (10 atoms): from 12 s (8 bands, 264 irreducible k-points) to 17 s (8 bands, 112 irreducible k-points) on 4 vCPUs (AMD EPYC), summing to 42 s.", "Together these used 20 vCPU-minutes."]}}